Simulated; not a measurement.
{"series": "B between two crystals of Rh(111)", "what_changes": "its amount", "about": "These values are gathered from the members' own records, and the series may have further members that aren't given here. A pair of members is compared in the methods that have both. The methods disagree on it if two put it in opposite orders, each by more than any stated margin, and it's otherwise too close to tell if one is within that margin. Signs are counted likewise. A percentage is null where the mean size is within the margin. Agreement between methods doesn't show that they're right.", "quantities": [{"quantity": "the specific resistance at 300 K, in fΩ m²", "methods_and_checks": ["Landauer transmission at zero bias between perfect leads, by plane-wave DFT, with every method on one structure. The value is 1/G − (1/G₁ + 1/G₂)/2, where G₁ and G₂ are the ballistic conductances of the two leads alone. A join with foreign atoms is in the lowest form that was found with the conductors' faces free to rearrange, and not as a process would leave it. Leads of one conductor are aligned or twinned, so their clean join has no ordinary grain boundary and little or no resistance, whereas two conductors' has its own. Its values can differ twofold between nearly tied forms, or between repeats. This method missed its lab check. On sharp joins of 27 pairs of elemental metals, the main method differed from the resistances measured in cold, mostly sputtered multilayers by a factor of 1.8 on average, with 16 too high, and several off by over threefold. A magnet counted by a quarter of the sum of its two spins' resistances. Without the 4 pairs that mix most in those samples the mean factor was 1.6. Where two pairs' measurements differ by over 75%, it ordered them rightly 83% of the time. Through a layer of h-BN it was many orders of magnitude under the one measurement, whose transferred sheet may not have been in clean contact. We found no usable measurement for a conducting liner, a residue or a compound's join."], "members": [{"member": "about 3 B atoms per nm²", "note": "It has 3.6 per nm². From the bottom up, the repeat's layers of atoms around the B are 9 Rh / 9 Rh / 2 B / 9 Rh / 9 Rh, with 2.2, 1.2, 1.2 and 2.2 Å between their mean heights. The plane there that the fewest bonds between the leads' atoms cross has 76% as many as in the lower crystal, counting a bond as fading from 2.77 to 3.09 Å. Other forms, in r²SCAN: 0.124 (0.04 J/m² higher) and 0.16 (0.13 J/m² higher).", "r²SCAN": 0.129, "PBEsol": 0.127, "LAK": 0.132}, {"member": "about 7.5 B atoms per nm²", "note": "It has 7.1 per nm². From the bottom up, the repeat's layers of atoms around the B are 9 Rh / 9 Rh / 4 B / 9 Rh / 9 Rh, with 2.2, 1.4, 1.4 and 2.2 Å between their mean heights. The plane there that the fewest bonds between the leads' atoms cross has 33% as many as in the lower crystal, counting a bond as fading from 2.77 to 3.09 Å. Other forms, in r²SCAN: 0.589 (0.03 J/m² higher) and 0.586 (0.05 J/m² higher).", "r²SCAN": 0.608, "PBEsol": 0.566, "LAK": 0.639}, {"member": "about 12 B atoms per nm²", "note": "It has 12.4 per nm². From the bottom up, the repeat's layers of atoms around the B are 9 Rh / 9 Rh / 7 B / 9 Rh / 9 Rh, with 2.3, 1.4, 1.4 and 2.3 Å between their mean heights. The plane there that the fewest bonds between the leads' atoms cross has 23% as many as in the lower crystal, counting a bond as fading from 2.77 to 3.09 Å. Other forms, in r²SCAN: 0.725 (0.02 J/m² higher) and 0.685 (0.03 J/m² higher).", "r²SCAN": 0.739, "PBEsol": 0.688, "LAK": 0.787}], "agreement": {"margin": 0.02, "all methods": {"on_each_member's_sign": {"agree": 3, "disagree": 0}, "on_each_pair's_order": {"agree": 3, "disagree": 0}}, "PBEsol against r²SCAN": {"on_each_member's_sign": {"agree": 3, "disagree": 0}, "on_each_pair's_order": {"agree": 3, "disagree": 0}, "mean_difference": -0.0317, "mean_absolute_difference_as_percent_of_the_mean_size": 6.4, "mean_absolute_difference_in_changes_between_members_as_percent_of_their_mean_size": 8.0}, "LAK against r²SCAN": {"on_each_member's_sign": {"agree": 3, "disagree": 0}, "on_each_pair's_order": {"agree": 3, "disagree": 0}, "mean_difference": 0.0273, "mean_absolute_difference_as_percent_of_the_mean_size": 5.6, "mean_absolute_difference_in_changes_between_members_as_percent_of_their_mean_size": 7.4}}}, {"quantity": "the least work of separation that was found, with the foreign atoms free to take either face, in J/m²", "methods_and_checks": ["Plane-wave DFT, at 0 K, with the other methods as single points. A join with foreign atoms is in the lowest form that was found with the conductors' faces free to rearrange, and not as a process would leave it. Leads of one conductor are aligned or twinned, so their clean join has no ordinary grain boundary and little or no resistance, whereas two conductors' has its own. Its values can differ twofold between nearly tied forms, or between repeats. The work of separation is the least that was found for a cut at the join, with the foreign atoms free to take any place on either face, so a fast crack may need more. The leads' atoms only relax after each such move, though that can rebuild a face. None comes from or goes to the bulk on parting, so the faces keep any vacancies of the join. Works of adhesion missed our lab check, on 12 similar pairs, nearly all with Cu. Clean cells at 0 K differed from the measurements, most of which were made hot, by 99% of their size on average (10 too high)."], "members": [{"member": "about 3 B atoms per nm²", "note": "It has 3.6 per nm². From the bottom up, the repeat's layers of atoms around the B are 9 Rh / 9 Rh / 2 B / 9 Rh / 9 Rh, with 2.2, 1.2, 1.2 and 2.2 Å between their mean heights. The plane there that the fewest bonds between the leads' atoms cross has 76% as many as in the lower crystal, counting a bond as fading from 2.77 to 3.09 Å.", "r²SCAN": 4.34, "PBEsol": 4.74, "RPBE": 3.52}, {"member": "about 7.5 B atoms per nm²", "note": "It has 7.1 per nm². From the bottom up, the repeat's layers of atoms around the B are 9 Rh / 9 Rh / 4 B / 9 Rh / 9 Rh, with 2.2, 1.4, 1.4 and 2.2 Å between their mean heights. The plane there that the fewest bonds between the leads' atoms cross has 33% as many as in the lower crystal, counting a bond as fading from 2.77 to 3.09 Å.", "r²SCAN": 4.05, "PBEsol": 4.49, "RPBE": 3.27}, {"member": "about 12 B atoms per nm²", "note": "It has 12.4 per nm². From the bottom up, the repeat's layers of atoms around the B are 9 Rh / 9 Rh / 7 B / 9 Rh / 9 Rh, with 2.3, 1.4, 1.4 and 2.3 Å between their mean heights. The plane there that the fewest bonds between the leads' atoms cross has 23% as many as in the lower crystal, counting a bond as fading from 2.77 to 3.09 Å.", "r²SCAN": 4.04, "PBEsol": 4.45, "RPBE": 3.25}], "agreement": {"margin": 0.05, "all methods": {"on_each_member's_sign": {"agree": 3, "disagree": 0}, "on_each_pair's_order": {"agree": 2, "disagree": 0, "too_close_to_tell": 1}}, "PBEsol against r²SCAN": {"on_each_member's_sign": {"agree": 3, "disagree": 0}, "on_each_pair's_order": {"agree": 2, "disagree": 0, "too_close_to_tell": 1}, "mean_difference": 0.417, "mean_absolute_difference_as_percent_of_the_mean_size": 10.1, "mean_absolute_difference_in_changes_between_members_as_percent_of_their_mean_size": 13.3}, "RPBE against r²SCAN": {"on_each_member's_sign": {"agree": 3, "disagree": 0}, "on_each_pair's_order": {"agree": 2, "disagree": 0, "too_close_to_tell": 1}, "mean_difference": -0.797, "mean_absolute_difference_as_percent_of_the_mean_size": 19.2, "mean_absolute_difference_in_changes_between_members_as_percent_of_their_mean_size": 13.3}}}]}